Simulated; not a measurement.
{"formula": "AlN", "space_group": "Fm-3m", "property": "point defect", "of": {"defect": "Ti on Al's site"}, "method": {"name": "DD-RSH-CAM supercell at one k-point, with the atoms held where r²SCAN left them after a search in PBEsol, and corrected for its size", "program": "Our DFT code for the hybrid's energies, with VASP 6.6.1 for the search and the defect's orbitals, our DFT code for the band gap and the permittivities, and pydefect 0.10.1 for the correction", "known_error": "Only four levels of V to Ni in semiconductors were checked, which were 0.5 eV from measured ones on average and up to 1.2. Those checks against measurement, and any on this hybrid's levels in the notes, took its energies from VASP, and weren't repeated with our DFT code's, which are used here."}, "notes": ["Where Ti has a partly filled d or f shell, its levels are less sure, since its structures and spins come from semilocal functionals, and a hybrid too can misplace such a shell.", "Each charge's spin was chosen at a k-point that splits degenerate levels, and in PBEsol unless another came close there, so a higher one may be the true one. Only the nearest neighbours are listed, so longer bonds may be left out.", "The remaining notes are on the crystal's structure and ground state.", "A real form can lie above another if it is made at high pressure or temperature. DFT can also misrank two forms, as r²SCAN puts rutile above anatase, and hcp Co above bcc.", "The gap in r²SCAN is typically 20 to 30% too narrow, by our tests."], "caution": "The crystal's structure or ground state is in some doubt; see the notes after the results.", "values": {"host_band_gap_eV": 6.78, "stable_charges": [1, 0, -1, -2], "transition_levels": [{"charges": "+1/0", "above_valence_band_eV": 2.72, "below_conduction_band_eV": 4.06}, {"charges": "0/-1", "above_valence_band_eV": 4.4, "below_conduction_band_eV": 2.38}, {"charges": "-1/-2", "above_valence_band_eV": 5.74, "below_conduction_band_eV": 1.03}]}, "structure": {"cell": {"a": 4.038}, "sites": [["Al", "4a", 0, 0, 0], ["N", "4b", 0.5, 0.5, 0.5]], "relaxed_in": "r²SCAN", "starting_structure": "a calculated one from the Materials Project"}, "ground_state": {"method": "r²SCAN", "program": "our DFT code", "energy_above_hull_meV_per_atom": 169, "magnetic_order": "none"}, "notes_on_the_results": {"notes": ["Charges from +1 to −3 were calculated, in a supercell of 78 atoms whose images lie 9.5 Å apart. There, at one mean-value k-point, away from Γ, VASP relaxed 18 defect structures with PBEsol, and then, with r²SCAN, the best at each charge that the defect held. A relaxation stops, often at its first step in the second functional, once it is predicted to gain under 4 meV more in the first or 8 meV in the second, and that gain is counted. One that runs out of steps may have up to 50 meV left. The size correction (after Kumagai and Oba) uses a static permittivity of 17.9.", "VASP then ran DD-RSH-CAM on five of the defect's structures and on the perfect cell, with the atoms held. Those are the states that were stable in r²SCAN or might become so, with any other spin that lay lowest in PBEsol but that neither of the two could hold, and the hybrid hasn't tested any other charge. The valence-band top is the perfect cell's highest level, moved by r²SCAN's step from its k-point to the true top, and the gap of 6.8 eV is DD-RSH-CAM's by our DFT code. DD-RSH-CAM's share of exact exchange falls from 100% at short range to 21% at long range, which is the inverse of the crystal's electronic permittivity, and is half way between at 0.3 Å. Our DFT code then ran each of VASP's DD-RSH-CAM supercells again, with its own PAW files, starting from VASP's spins, and sought no other spin. The hybrid's energies and forces, the potentials for its size corrections and the perfect cell's levels are all our DFT code's. VASP's runs give only the shapes and heights of the defect's orbitals, which decide whether a state counts, and the atoms' shares of the spin.", "As the Fermi level rises through the gap, the defect's charge goes from +1 to 0, then −1, then −2. (+1/0) lies 2.72 eV above the valence-band top and 4.06 eV below the conduction-band bottom. (0/−1) lies 4.40 eV above the valence-band top and 2.38 eV below the conduction-band bottom. (−1/−2) lies 5.74 eV above the valence-band top and 1.03 eV below the conduction-band bottom.", "Counting from the valence-band top, the study from r²SCAN's energies, in HSE06's gap of 6.1 eV, has (+1/0) at 2.86 eV; (0/−1) at 4.06 eV; (−1/−2) at 5.17 eV. That puts (+1/0) 3.20 eV, (0/−1) 2.00 eV and (−1/−2) 0.89 eV below HSE06's conduction-band bottom. That study's figures are by VASP.", "At a charge of +1, it has 6 N at 2.04 Å, where Al had 6 N at 2.02 Å. At a charge of 0, with one unpaired electron and 93% of the atoms' spin on one Ti, it has 6 N at 2.06 to 2.11 Å, where Al had 6 N at 2.02 Å. At a charge of −1, with two unpaired electrons and 95% of the atoms' spin on one Ti, it has 6 N at 2.13 to 2.17 Å, where Al had 6 N at 2.02 Å. At a charge of −2, with three unpaired electrons and 94% of the atoms' spin on one Ti, it has 6 N at 2.18 Å, where Al had 6 N at 2.02 Å.", "The remaining notes are on the crystal's structure and ground state.", "The crystal lies 169 meV per atom above another structure of this formula, a measured one (COD 9008860) in space group P6_3mc."]}, "run_times": {"this_property": ["Our DFT code, r²SCAN DFPT permittivity and Born charges with their ground state (2 atoms, 8×8×8 k-mesh, further k-points of its own for the field's response): 5 s on 4 vCPUs (AMD EPYC).", "Our DFT code, RPA@r²SCAN dielectric matrix at one q-point with its ground state (2 atoms, 3×3×3 k-mesh, 148 empty bands, 150 eV screening cutoff): 1 s on 4 vCPUs (AMD EPYC).", "Our DFT code, DD-RSH-CAM single point (2 atoms, 7×7×7 k-mesh): 4 s on 16 vCPUs (AMD EPYC).", "Our DFT code, DD-RSH-CAM's screened stand-in single point with band energies (2 atoms, 7×7×7 k-mesh, bands at 1 k-point): 5 s on 16 vCPUs (AMD EPYC).", "Our DFT code, r²SCAN single point (2 atoms, 8×8×8 k-mesh): 4 s on 4 vCPUs (Intel Xeon).", "Our DFT code, HSE06 single point with band energies (2 atoms, 7×7×7 k-mesh, bands at 1 k-point): 4 s on 16 vCPUs (AMD EPYC).", "Our DFT code, r²SCAN single point with band energies (2 atoms, 10×10×10 k-mesh, bands at 4 k-points): 2 s on 4 vCPUs (AMD EPYC).", "Our DFT code, r²SCAN DFPT Γ-point phonons, permittivity and Born charges with their ground state (2 atoms, 8×8×8 k-mesh, further k-points of its own for the field's response): 5 s on 4 vCPUs (AMD EPYC).", "pydefect, finite-size charge corrections, 28 runs: 2 to 3 s each on 4 vCPUs, summing to 70 s.", "Our DFT code, DD-RSH-CAM single point of a supercell, 6 runs (78 atoms, 1 k-point): from 2.7 min to 26 min (spin-polarised) on 4 vCPUs (Intel Xeon), summing to 52 min.", "Its runs, timed or not, include those on the perfect crystal, and the semilocal search for the defect's structures."]}}